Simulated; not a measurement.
{"formula": "Ca0.875Sr0.125SiO3", "space_group": "P-1", "property": "random alloy", "of": {"alloy": "Ca1-xSrxSiO3", "x": 0.125}, "method": {"name": "r²SCAN on a special quasirandom cell of 120 atoms, at 0 K and without the entropy of mixing; the gap is HSE06's without spin–orbit coupling, self-consistent on one k-point, plus what a dense mesh adds in the end members, and with degenerate band edges averaged", "program": "The DFT code, and icet 4.0 for the arrangement"}, "notes": ["In our tests two codes' mixing energies differed by up to 1.3 meV per atom, which here would be 0.06 eV in the interaction parameter.", "The cell holds only 3 Sr atoms, so it is a rough stand-in for a random alloy, above all for the bowing.", "Sr could take 3 kinds of site, and which it prefers wasn't sought."], "caution": "Some of these results are doubtful; see the notes after them.", "values": {"band_gap_eV": 6.52, "band_gap_with_spin_orbit_eV": 6.52, "gap_type": null, "valence_top_at": "Γ", "conduction_bottom_at": "Γ", "bowing_at_this_x_eV": 0.24, "end_members_gaps_in_this_structure_eV": {"CaSiO3": 6.59, "SrSiO3": 6.19}, "mixing_energy_meV_per_atom": 1.6, "interaction_parameter_eV_per_shared_site": 0.072, "formation_energy_eV_per_atom": -3.26, "density_g_per_cm3": 3.18, "volume_Å3_per_atom": 12.73, "volume_above_vegards_law_percent": 0.1}, "structure": {"cell": {"a": 6.687, "b": 6.73, "c": 9.349, "alpha": 69.51, "beta": 83.5, "gamma": 75.88}, "sites": [[{"Ca": 0.875, "Sr": 0.125}, "2i", 0.0763, 0.4184, 0.3364], [{"Ca": 0.875, "Sr": 0.125}, "2i", 0.2377, 0.2553, 0.0001], [{"Ca": 0.875, "Sr": 0.125}, "2i", 0.4133, 0.7675, 0.3503], ["Si", "2i", 0.0404, 0.0224, 0.6998], ["Si", "2i", 0.2698, 0.7727, 0.9834], ["Si", "2i", 0.3896, 0.6625, 0.7059], ["O", "2i", 0.0442, 0.7303, 0.402], ["O", "2i", 0.1291, 0.5996, 0.06], ["O", "2i", 0.1347, 0.0027, 0.8628], ["O", "2i", 0.1421, 0.1082, 0.2634], ["O", "2i", 0.2403, 0.9016, 0.6149], ["O", "2i", 0.2673, 0.4719, 0.7422], ["O", "2i", 0.3857, 0.8416, 0.0922], ["O", "2i", 0.4164, 0.38, 0.4054], ["O", "2i", 0.4502, 0.6895, 0.8637]], "relaxed_in": "r²SCAN", "starting_structure": "one between the relaxed CaSiO3 and SrSiO3, both begun in the structure of CaSiO3, which is a measured one from the Crystallography Open Database"}, "ground_state": {"method": "r²SCAN", "program": "dft", "energy_above_hull_meV_per_atom": 16}, "notes_on_the_results": {"notes": ["The direct and indirect gaps are too close to tell which is the smaller.", "Among measured and predicted phases the hull is of another form of CaSiO3 (P-1) and SrSiO3 (C2/c), and lies 14 meV per atom below the end members in this structure, from which the mixing energy is taken.", "The structure is the supercell's average, in CaSiO3's symmetry, and the atoms lie up to 0.24 Å from its sites. A learned potential took the relaxation's first steps, and DFT finished it.", "The formation energy is relative to fcc Ca, fcc Sr (ferromagnetic in r²SCAN, unlike the real metal; the moments lower that metal by about 8 meV per Sr atom), diamond Si and O₂ molecules."], "on_the_method": {"known_error": "In our tests on 19 crystals other than halides to which it gave over 6 eV, HSE06 missed the measured gap, mostly an edge of absorption, by 0.65 eV on average, and was usually too narrow."}}, "run_times": {"this_property": ["The learned potential PET-MAD, first guess at the structure, which DFT may not use, 2 runs (30 atoms): 12 to 17 s each on 4 vCPUs.", "r²SCAN single point, 2 runs (30 atoms): 14 s (120 k-points) and 31 s (32 k-points, spin-polarised) on 16 vCPUs.", "r²SCAN relaxation (30 atoms, 32 k-points, 5 steps): 8 s on 16 vCPUs (AMD EPYC).", "r²SCAN single point with band energies, 2 runs (30 atoms, 32 k-points): 6 s (bands at 15 k-points) and 13 s (bands at 104 k-points) on 16 vCPUs (AMD EPYC).", "r²SCAN single point, 4 runs (30 atoms): from 13 s (24 k-points, spin-polarised) to 42 s (120 k-points) on 16 vCPUs (Intel Xeon), summing to 85 s.", "r²SCAN relaxation, 2 runs: 7 s (30 atoms, 24 k-points, 5 steps) and 2.6 min (120 atoms, 2×2×2 k-mesh, 6 steps) on 16 vCPUs.", "r²SCAN single point with band energies, 3 runs: from 7 s (30 atoms, 24 k-points, bands at 45 k-points) to 53 s (30 atoms, 24 k-points, bands at 104 k-points) on 16 vCPUs, summing to 73 s.", "r²SCAN single point with band energies, 2 runs (30 atoms, 4 k-points, bands at 4 k-points): 10 to 11 s each on 4 vCPUs (Intel Xeon).", "The learned potential PET-MAD, relaxations of the shaken end members, with the choice of their supercell (120 atoms): 80 s on 4 vCPUs (Intel Xeon).", "HSE06 single point with band energies, 4 runs (30 atoms, bands at 4 k-points): from 38 s (18 k-points) to 77 s (4 k-points) on 16 vCPUs (Intel Xeon), summing to 3.6 min.", "icet and the learned potential PET-MAD, search for a special quasirandom structure, and its relaxation to start DFT from (120 atoms): 1.9 min on 4 vCPUs (AMD EPYC).", "r²SCAN+SOC single point with band energies, 2 runs (30 atoms, 4 k-points, bands at 4 k-points): 14 to 21 s each on 16 vCPUs (Intel Xeon).", "HSE06 single point with unfolded bands (120 atoms, 1 k-point, bands at 4 k-points): 25 min on 16 vCPUs (Intel Xeon).", "Together these used 9.9 vCPU-hours.", "Its runs, timed or not, include those on its pure end members."]}}